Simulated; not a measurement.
{"formula": "Ta2MoO6", "space_group": "C2/m", "property": "magnetic ground state among collinear orders", "method": {"name": "r²SCAN", "program": "dft", "known_error": "On insulators without a U in our tests, it told rightly whether a magnet has a net moment or is an antiferromagnet in 124 of 135, missed measured ordered moments by 0.4 μB on average, and gave an order to 9 of 22 that really have none. Its competing phases and elements may have used any of our builds. Put on one zero, their energies agreed within 0.13 meV per atom in nine of ten, but about one magnetic run in fifty ended in another state."}, "notes": ["The moments are spins alone, and a site's is that within a sphere whose radius is about 0.4 of its atom's shortest bond. That holds only a third to three quarters of a 4d or 5d ion's spin.", "The values with spin–orbit coupling rest on a further run, with no atom moved and the spins started along c. All the others leave it out."], "caution": "Some of these results are doubtful; see the notes after them.", "structure": {"cell": {"a": 10.368, "b": 8.918, "c": 5.198, "beta": 118.56}, "sites": [["Ta", "4g", 0, 0.1481, 0], ["Ta", "4h", 0, 0.33, 0.5], ["Mo", "4i", 0.2587, 0, 0.7595], ["O", "4i", 0.1298, 0, 0.3124], ["O", "4i", 0.3835, 0, 0.2398], ["O", "8j", 0.1155, 0.3266, 0.2903], ["O", "8j", 0.1197, 0.1724, 0.792]], "relaxed_in": "r²SCAN", "starting_structure": "a calculated one from the Alexandria database"}, "values": {"magnetic_order": "antiferromagnetic", "kind_of_order_is_decided_in_this_method": true, "net_moment_μB_per_formula_unit": 0.0, "site_moments_μB": {"Mo": [1.6, -1.6]}, "with_spin_orbit": {"sizes_of_spin_moments_μB": {"Mo": 1.59}}, "without_it_on_the_same_k_points": {"sizes_of_spin_moments_μB": {"Mo": 1.6}}, "list_of_orders_from_another_structure_or_filling": [{"order": "spins opposed in all of the Mo–Mo pairs at 4.54 Å and 2/3 at 5.19 Å", "energy_meV_per_magnetic_atom": -15.0}, {"order": "the ground state's order (spins opposed in half of the Mo–Mo pairs at 4.54 Å and 2/3 at 5.19 Å)", "energy_meV_per_magnetic_atom": -7.7}, {"order": "spins opposed in all of the Mo–Mo pairs at 4.54 Å and none at 5.19 Å", "energy_meV_per_magnetic_atom": -3.8}, {"order": "spins opposed in none of the Mo–Mo pairs at 4.54 Å and 2/3 at 5.19 Å", "energy_meV_per_magnetic_atom": -1.1}, {"order": "parallel spins", "energy_meV_per_magnetic_atom": 0}]}, "ground_state": {"method": "r²SCAN", "program": "dft", "energy_above_hull_meV_per_atom": 180}, "notes_on_the_results": {"notes": ["By their coarse meshes of k-points, the list's energies can be several meV off.", "The runs in the list of orders had another structure, spin state or filling of the orbitals than the ground state, so their energies don't measure the coupling of its spins.", "The crystal's relaxation began in space group P-31m with 9 atoms in the primitive cell, and didn't keep that symmetry.", "Another structure of this formula, one built by analogy with a form of CrTa₂O₆, in space group P4_2/mnm, lies 93 meV per atom below the crystal.", "Spins are parallel out to 4.40 Å, and opposed in all of the Mo–Mo pairs at 4.71 Å and in half at 5.16 Å. The spins form (001) layers 2.2 to 2.4 Å apart, two up and two down.", "This is the lowest state found from 11 collinear starts. The list's distances and energies, per Mo, are from rougher runs with fewer k-points, on the structure to which parallel spins first relaxed. With the two compared states relaxed and with the full k-points, this state lies 15.1 meV per Mo below parallel spins. The order that is lowest in the list ends 171 meV per Mo above this one. It seems to lack the change of structure that this one has. So that difference may be no coupling of the spins, and the pattern of the opposed spins is in doubt. The list leaves out the state without moments, which lies at +1216.", "Parallel spins gain 225 meV per Mo on leaving the crystal's symmetry, under which the electrons share a degenerate level's orbitals equally. That comes from filling some of those orbitals rather than others, together with the distortion, and mostly from the filling if the atoms hardly move. The comparison of the orders allows for it.", "Without a U, the gap in r²SCAN of a compound with moments on an open d shell can be several times too narrow."]}}